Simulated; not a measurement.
{"formula": "CsH2AsO3S", "space_group": "Cm", "property": "spin–orbit splittings at the band edges", "method": {"name": "r²SCAN with spin–orbit coupling", "program": "dft", "known_error": "In our tests on 11 semiconductors with no atom heavier than tellurium, r²SCAN's split-off energies were typically 5% under the measured ones (in Carrier and Wei, arXiv:cond-mat/0403409), while its gaps are usually too narrow, and its spin splittings have had only one test against measurement (Sakano et al., arXiv:1205.3005)."}, "notes": ["The bands, and so the gap, were made self-consistent with spin–orbit coupling, with no atom moved.", "Coordinates of k are in the reciprocal axes of the conventional cell.", "The remaining notes are on the crystal's structure and ground state.", "The gap in r²SCAN is typically 20 to 30% too narrow, by our tests."], "structure": {"cell": {"a": 6.894, "b": 6.721, "c": 6.454, "beta": 105.63}, "sites": [["Cs", "2a", 0, 0, 0], ["H", "4b", 0.164, 0.1971, 0.5882], ["As", "2a", 0.4942, 0, 0.5015], ["O", "2a", 0.2521, 0, 0.5048], ["O", "4b", 0.1064, 0.3025, 0.6658], ["S", "2a", 0.5532, 0, 0.2009]], "relaxed_in": "r²SCAN", "starting_structure": "a calculated one from the Alexandria database"}, "values": {"r²SCAN_gap_without_the_coupling_eV": 4.03, "r²SCAN_gap_with_the_coupling_eV": 4.01, "valence_top_at": "near k = (0, 0.08, 0.46)", "conduction_bottom_at": "Γ", "valence_spin_splitting_meV": 9, "valence_spin_splitting_coefficient_α_eV_Å": 0.06, "conduction_spin_splitting_meV": 0, "conduction_spin_splitting_coefficient_α_eV_Å": "under 0.05"}, "ground_state": {"method": "r²SCAN", "program": "dft", "energy_above_hull_meV_per_atom": 43, "magnetic_order": "none"}, "notes_on_the_results": {"notes": ["Without the coupling, neither edge is a threefold level that lies clear of the other bands, so no split-off energy is given.", "Spins at the valence edge: the band's two branches lie 8.7 meV apart. The edge lies 0.089 Å⁻¹ from the zone-boundary point k = (0, 0, 0.5), where time reversal makes them meet, and under 1 meV higher than the band there. Near that point they part by 2αk, with a linear coefficient α of 0.06 eV Å along [0 1 0] and next to nothing across it. The spins keep mostly to one axis, roughly along [1 0 3]. Their component along it makes up 97% of their squared length, with each direction of k weighted by its splitting squared. But the spin–orbit field that splits the branches keeps less to one axis than the spins do, since they follow it more fully along some axes than along others. The field's share, which is the largest α² over the sum of α² along α's three principal axes, is 93%, and counts as the overall share. Rashba's pattern makes up 47% of the spins' squared length, with the same weights.", "Spins at the conduction edge: the band's two branches lie within 1 meV of each other. Near Γ they have no splitting that is linear in k, or one with a coefficient under 0.05 eV Å. The fit gives about 0.014, which is too small to be resolved here."]}, "run_times": {"this_property": ["r²SCAN+SOC single point with band energies (8 atoms, 75 k-points, with a search for the band edges over many further k-points): 21 s on 16 vCPUs (Intel Xeon)."]}}